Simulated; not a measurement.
{"formula": "MnZn4", "space_group": "C2/m", "property": "altermagnetism and spin splitting", "method": {"name": "r²SCAN", "program": "dft", "known_error": "Its classing of a given order agreed with a second analysis for all 137 antiferromagnets in our tests, so it is as sure as the calculated order and structure."}, "notes": ["The remaining notes are on the crystal's structure and ground state.", "r²SCAN can give a metal moments that are too large, or that the real one lacks, and can choose the wrong order."], "caution": "The crystal's structure or ground state is in some doubt; see the notes after the results.", "structure": {"cell": {"a": 8.1, "b": 3.941, "c": 5.862, "beta": 131.09}, "sites": [["Mn", "2a", 0, 0, 0], ["Zn", "4i", 0.2017, 0, 0.6094], ["Zn", "4i", 0.4088, 0, 0.2068]], "relaxed_in": "r²SCAN", "starting_structure": "a calculated one from the Alexandria database"}, "values": {"is_altermagnet": false, "largest_spin_moment_within_a_sphere_μB": 3.72}, "ground_state": {"method": "r²SCAN", "program": "dft", "energy_above_hull_meV_per_atom": 42, "magnetic_order": "antiferromagnetic"}, "notes_on_the_results": {"notes": ["In the calculated order, spins are parallel out to 4.50 Å, and opposed in all of the Mn–Mn pairs at 4.84 Å and in all at 5.86 Å. The real crystal's pattern can be another.", "It isn't an altermagnet, since a translation takes one spin's atoms to the other's, which makes the two spins' bands the same at every k-point. None of the orders that were searched is one.", "The remaining notes are on the crystal's structure and ground state.", "The crystal's relaxation began in space group I4/m with 5 atoms in the primitive cell, and didn't keep that symmetry."]}}